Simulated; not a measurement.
{"material": "amorphous Hf₈₀Si₁₂Y₈ oxynitride with 34% N", "family": "amorphous high-κ oxides", "design": {"base": "Hf", "second": "Si", "second_percent": 12, "third": "Y", "third_percent": 8, "fourth": null, "fourth_percent": 0, "nitrogen": 34}, "nominal_atomic_percent": {"Hf": 29.9, "N": 21.29, "O": 41.33, "Si": 4.49, "Y": 2.99}, "method": "One cell of this glass, which learned potentials quenched from the melt and DFT then relaxed. One cell's values scatter about the glass's. Springs kept the hot anions from pairing. So fast a quench leaves more disorder than a real glass has, and the composition may really crystallise or unmix. VASP then calculated the cells in r²SCAN+rVV10 at one k-point, without spin. A cell counts as relaxed if no force is over 0.15 eV/Å. A learned potential proposes how the ions follow a strain or a field, and directions in which it slides are pinned. That can leave one cell's modulus a fifth too high. The moduli are Voigt's averages, an upper bound. Neighbours are counted within 1.32 times the cation's usual distance to its three nearest anions, and their means are over the cations. The mean bond length averages each kind of bond's median. The formation energy is from the elements' crystals and molecules, whose runs had their own cutoff and k-meshes, with no correction. The electrons' responses are plain r²SCAN's. The spectrum is of independent electrons on a finer mesh, with the empty bands raised by HSE06's shift. Tauc's line is fitted where α is 30,000 to 200,000 per cm, and no gap is given where it ends well below the cells' lowest transitions. The index is at 633 nm, from ε∞ in a finite field, with that spectrum's dispersion.", "check_against_measurements": {"summary": "Against measurements on dense films and bulk glasses of oxides and oxynitrides, this method's mean error, and its root-mean-square error in a change, were: density 1% low and 5% (45 cases); Young's modulus 18% low and 21% (29 cases); index 1% high and 3% (34 cases); dielectric constant κ 3% low and 37% (76 cases); Tauc gap 13% low and 23% (31 cases, and 1 with no value). Over amorphous materials of all sorts, they were 1% high and 2% for 50 bond lengths, and 1% high and 13% for 53 coordination numbers. No formation energy or thermal conductivity was compared.", "properties": {"density": {"bar": "met", "least_change_taken_as_resolved": "12%"}, "Young's modulus": {"bar": "missed, with an error in a change of 21% (23% among films), against a bar of 11% and 64% for predicting no change", "least_change_taken_as_resolved": "26%"}, "refractive index": {"bar": "missed, with an error in a change of 4.1% among films, against a bar of 3.5% and 19% for predicting no change", "least_change_taken_as_resolved": "7%"}, "dielectric constant κ": {"bar": "missed, with an error in a change of 37% (45% among films), against a bar of 15% and 90% for predicting no change", "least_change_taken_as_resolved": "57%"}, "Tauc gap": {"bar": "missed, with an error in a change of 23%, against a bar of 9% and 39% for predicting no change", "least_change_taken_as_resolved": "26%"}, "mean bond length": {"bar": "missed, with an error in a change of 2.7% among films, against a bar of 2% and 22% for predicting no change", "least_change_taken_as_resolved": "4%"}, "mean coordination number": {"bar": "missed, with an error in a change of 13% (15% among films), against a bar of 10% and 69% for predicting no change", "least_change_taken_as_resolved": "17%"}}}, "atoms_in_the_cell": {"Hf": 30, "N": 21, "O": 41, "Si": 4, "Y": 3}, "density_g_per_cm3": 8.828, "youngs_modulus_gpa": 153.685, "mean_coordination": 5.811, "mean_bond_length_angstrom": 2.112, "formation_energy_ev_per_atom": -2.919, "bulk_modulus_gpa": 135.648, "shear_modulus_gpa": 58.606, "failures": [], "structure_from_the_learned_potential": {"cubic_cell_side_angstrom": 10.798, "positions_angstrom": {"Hf": [[2.631, 7.634, 2.82], [8.116, 7.725, 1.537], [2.656, 1.799, 1.556], [7.239, 0.724, 5.337], [4.59, 4.039, 9.122], [9.971, 6.28, 3.779], [1.028, 5.503, 0.99], [2.57, 0.321, 4.441], [5.424, 9.905, 2.178], [9.806, 9.794, 4.447], [8.271, 7.666, 6.452], [7.662, 2.717, 8.977], [10.42, 8.663, 8.79], [10.599, 2.491, 4.053], [9.838, 1.422, 7.052], [3.568, 5.932, 5.538], [8.18, 0.546, 1.669], [6.991, 10.046, 9.0], [0.005, 8.893, 1.197], [5.396, 3.051, 3.646], [5.696, 1.694, 0.415], [2.418, 3.275, 6.654], [2.865, 9.692, 10.604], [7.098, 4.52, 6.435], [5.241, 7.282, 0.339], [5.236, 7.485, 8.092], [8.23, 6.434, 9.371], [10.324, 4.735, 6.52], [2.28, 6.54, 8.32], [6.148, 6.393, 3.588]], "N": [[10.606, 0.129, 8.561], [6.62, 2.201, 2.189], [1.082, 9.772, 5.038], [9.416, 7.851, 10.59], [8.21, 6.152, 2.813], [1.528, 5.178, 6.942], [9.435, 1.076, 4.985], [10.582, 4.464, 4.415], [3.877, 3.116, 0.657], [5.772, 9.416, 7.58], [9.221, 9.379, 2.521], [0.431, 7.033, 2.223], [10.097, 7.814, 5.269], [2.866, 5.751, 1.836], [6.199, 8.007, 2.128], [4.054, 5.521, 7.835], [4.26, 7.088, 3.989], [8.955, 3.341, 7.313], [6.718, 10.426, 0.603], [5.452, 4.742, 2.395], [6.969, 6.342, 7.682]], "O": [[3.883, 9.787, 3.68], [8.186, 9.661, 5.645], [2.805, 1.276, 6.122], [3.778, 7.758, 9.572], [6.87, 10.677, 3.444], [1.113, 8.782, 10.177], [8.026, 1.864, 0.0], [5.972, 1.098, 9.216], [1.143, 8.102, 7.352], [4.535, 5.462, 10.667], [3.839, 1.784, 3.263], [6.084, 3.428, 7.811], [8.4, 4.507, 9.663], [6.853, 2.754, 5.084], [10.532, 2.341, 10.257], [3.927, 8.539, 1.242], [1.829, 7.105, 4.816], [4.083, 0.353, 0.944], [7.108, 6.233, 0.35], [3.361, 2.687, 8.341], [3.411, 3.921, 5.099], [9.984, 10.758, 0.439], [9.688, 2.213, 2.154], [7.878, 0.911, 7.535], [8.514, 8.923, 8.168], [6.77, 7.601, 5.116], [5.662, 5.065, 5.152], [1.406, 5.848, 9.918], [1.62, 0.691, 0.038], [1.758, 9.426, 1.961], [6.193, 3.493, 10.319], [8.634, 5.664, 5.667], [3.789, 7.724, 6.637], [1.328, 1.427, 3.299], [0.51, 2.665, 6.202], [3.293, 10.366, 8.91], [1.188, 3.334, 1.402], [5.324, 0.411, 5.62], [9.758, 6.669, 7.93], [9.899, 4.525, 0.986], [6.434, 8.134, 9.772]], "Si": [[0.112, 0.732, 10.107], [10.448, 3.016, 0.931], [4.124, 4.7, 1.318], [0.942, 8.205, 5.687]], "Y": [[4.405, 0.728, 7.638], [5.11, 8.962, 5.342], [7.594, 4.239, 1.183]]}}, "structure_relaxed_by_dft": {"cubic_cell_side_angstrom": 10.793, "positions_angstrom": {"Hf": [[2.651, 7.681, 2.838], [8.083, 7.754, 1.528], [2.641, 1.77, 1.566], [7.206, 0.692, 5.357], [4.605, 4.046, 9.086], [9.977, 6.292, 3.774], [1.051, 5.512, 0.998], [2.61, 0.337, 4.452], [5.411, 9.894, 2.182], [9.808, 9.804, 4.433], [8.261, 7.676, 6.449], [7.648, 2.697, 8.98], [10.409, 8.649, 8.79], [10.587, 2.504, 4.043], [9.82, 1.435, 7.043], [3.546, 5.908, 5.532], [8.179, 0.551, 1.67], [6.991, 10.036, 8.995], [0.013, 8.891, 1.195], [5.394, 3.047, 3.661], [5.678, 1.696, 0.419], [2.4, 3.264, 6.662], [2.862, 9.688, 10.616], [7.103, 4.508, 6.429], [5.218, 7.247, 0.343], [5.236, 7.485, 8.09], [8.241, 6.406, 9.371], [10.321, 4.757, 6.532], [2.288, 6.565, 8.307], [6.155, 6.375, 3.597]], "N": [[10.564, 0.131, 8.564], [6.63, 2.204, 2.18], [1.098, 9.778, 5.018], [9.417, 7.863, 10.567], [8.214, 6.173, 2.796], [1.543, 5.189, 6.922], [9.42, 1.073, 4.978], [10.593, 4.479, 4.406], [3.883, 3.091, 0.718], [5.793, 9.409, 7.54], [9.208, 9.38, 2.511], [0.468, 7.055, 2.23], [10.098, 7.822, 5.273], [2.897, 5.77, 1.835], [6.164, 7.986, 2.139], [4.083, 5.528, 7.797], [4.262, 7.068, 3.998], [8.935, 3.349, 7.306], [6.72, 10.401, 0.611], [5.473, 4.74, 2.385], [6.97, 6.318, 7.701]], "O": [[3.844, 9.722, 3.664], [8.175, 9.636, 5.609], [2.764, 1.27, 6.155], [3.773, 7.716, 9.569], [6.843, 10.667, 3.447], [1.11, 8.807, 10.162], [8.015, 1.837, 10.783], [5.975, 1.088, 9.212], [1.143, 8.108, 7.34], [4.536, 5.426, 10.649], [3.855, 1.746, 3.28], [6.082, 3.41, 7.794], [8.398, 4.481, 9.678], [6.855, 2.719, 5.079], [10.53, 2.362, 10.248], [3.922, 8.536, 1.227], [1.835, 7.11, 4.811], [4.076, 0.346, 0.954], [7.103, 6.249, 0.337], [3.354, 2.697, 8.352], [3.411, 3.887, 5.102], [9.994, 10.781, 0.468], [9.679, 2.24, 2.15], [7.859, 0.901, 7.507], [8.513, 8.914, 8.149], [6.733, 7.557, 5.16], [5.669, 5.011, 5.117], [1.419, 5.861, 9.912], [1.632, 0.709, 0.009], [1.763, 9.483, 1.932], [6.185, 3.484, 10.316], [8.635, 5.666, 5.665], [3.762, 7.717, 6.637], [1.341, 1.444, 3.327], [0.481, 2.693, 6.217], [3.343, 10.328, 8.913], [1.205, 3.335, 1.409], [5.254, 0.408, 5.583], [9.76, 6.655, 7.917], [9.912, 4.557, 0.988], [6.4, 8.148, 9.77]], "Si": [[0.106, 0.745, 10.103], [10.455, 3.039, 0.93], [4.129, 4.687, 1.326], [0.95, 8.218, 5.676]], "Y": [[4.399, 0.739, 7.638], [5.086, 8.928, 5.343], [7.598, 4.24, 1.185]]}}, "run_times": ["melt and quench on the learned potential PET-MAD-S 1.6 (with VASP's single points, to correct its pressure), 6 runs (99 atoms): 4,482 to 7,020 s each on 4 vCPUs (AMD EPYC, Intel Xeon).", "r²SCAN+rVV10 relaxation in VASP, 6 runs (99 atoms): 401 to 984 s each on 16 vCPUs (AMD EPYC, Intel Xeon).", "r²SCAN response to a field in VASP, 4 runs (99 atoms): 1,060 to 2,774 s each on 16 vCPUs (AMD EPYC, Intel Xeon).", "r²SCAN+rVV10 force constants in VASP, 4 runs (99 atoms): 533 to 1,058 s each on 16 vCPUs (AMD EPYC, Intel Xeon).", "r²SCAN+rVV10 elastic constants in VASP, 6 runs (99 atoms): 1,027 to 1,547 s each on 16 vCPUs (AMD EPYC, Intel Xeon).", "HSE06 levels in VASP, 4 runs (99 atoms): 301 to 418 s each on 16 vCPUs (AMD EPYC).", "r²SCAN optical spectrum in VASP, 4 runs (99 atoms): 500 to 903 s each on 16 vCPUs (AMD EPYC, Intel Xeon)."]}